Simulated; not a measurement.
{"formula": "Eu2Pt2O7", "space_group": "Fd-3m", "property": "phonon-limited electrical resistivity", "method": {"name": "An attempt at harmonic phonons and their coupling to each spin's electrons by linear response in PBEsol, without spin–orbit coupling, and then at the Boltzmann equation with the spins held as they came out, whose result our own script scales to the converged plasma energies", "program": "dft"}, "notes": ["Magnons and disorder of the spins are left out. They add to the resistivity and mix the two spins' currents, the more so the nearer the ordering temperature is, which isn't calculated here. PBEsol treats the f electrons of Eu as ordinary band electrons, which is wrong where they are nearly localised. Spin–orbit coupling, which mixes the spins, is left out too, and may matter with Pt.", "These numbers are for spins that are held in order, which can itself make directions differ. If the real crystal orders only below 300 K, or not at all, then at 300 K its current isn't polarised, and any disordered moments may scatter more than the phonons do.", "It's in PBEsol since we don't run r²SCAN's linear response on magnets.", "The remaining notes are on the crystal's structure and ground state.", "r²SCAN can make the volume of a compound of divalent Eu 5% too small. It also binds trivalent Eu too weakly, by about 0.6 eV for each Eu atom beyond its usual error, in our test against measurement.", "r²SCAN can choose the wrong magnetic order in a metal."], "caution": "Some of these results are doubtful; see the notes after them.", "values": {"resistivity_300K_microohm_cm": null}, "structure": {"origin_choice": 2, "cell": {"a": 10.303}, "sites": [["Eu", "16c", 0, 0, 0], ["Pt", "16d", 0.5, 0.5, 0.5], ["O", "8a", 0.125, 0.125, 0.125], ["O", "48f", 0.4138, 0.125, 0.125]], "relaxed_in": "r²SCAN", "starting_structure": "a calculated one from the Materials Project"}, "ground_state": {"method": "r²SCAN", "program": "dft", "energy_above_hull_meV_per_atom": 0, "magnetic_order": "ferromagnetic"}, "notes_on_the_results": {"notes": ["No value is given. It is a semimetal or a poor metal, with a plasma energy of 0.83 eV and 1.04 states per eV per atom in PBEsol for both spins together, whose few or slow carriers depend too much on the functional and the mesh.", "Its Fermi surface has features that are too fine for the mesh. The run's numbers follow all the same. They may be far off.", "The DFT code relaxed the crystal again in PBEsol, starting from the ground state's magnetic order, where its volume is 1.2% smaller. The moments within its atoms' spheres are 2% above the ground state's, and its net moment is 12.00 μB per formula unit, against the ground state's 12.00. Linear response gave its harmonic phonons and their coupling to each spin's electrons, on a mesh that stands for a supercell 15 Å wide.", "With the spins held as they came out, the Boltzmann equation gives a perfect crystal 210 μΩ cm from phonons at 300 K. The mean free path, weighted by the current, is 3.56 nm.", "Carriers, in PBEsol: those of the majority spin have a plasma energy of 0.83 eV and 1.04 states per eV per atom, with λ = 0.11 and λ_tr = 0.15. Those of the minority have next to no states at the Fermi level. λ_tr counts each collision by how much it turns the current.", "By Ziman's formula, each spin's conductivity goes as its plasma energy squared over λ_tr. If only phonons scatter, and no collision flips a spin, the current's spin polarisation is then +100%.", "By Drude's formula, the resistivity is scaled from the plasma energies on the Fermi surface's mesh to the converged ones. On half as many points along each axis of that mesh, it differs by 10%. For a spin that carries much of the current, the density of states on the mesh for the Fermi surface is 16% above the converged one, so λ is probably about as much too high. The phonons' own mesh wasn't refined.", "The remaining notes are on the crystal's structure and ground state.", "Its Eu has a moment of about 6 μB, which marks it as trivalent, or nearly so. The real trivalent ion has no moment in its ground state, since its orbital moment, which is left out here, cancels its spin. r²SCAN also puts its one empty majority-spin 4f level at or just above the Fermi level, which closes any real gap or makes it far too narrow.", "r²SCAN puts europium's filled 4f states too high, which often closes a gap, and then makes its magnetic order unreliable. In that functional the crystal's electrons nearly fill whole bands, so the real one may well be a semiconductor."], "on_the_method": {"known_error": "It leaves out magnons and disorder of the spins, and in our tests it gave 0.24 to 0.79 times the measured resistivities of seven magnets that are ordered at 300 K, and Fe's current a polarisation of 21%, against 77% measured in a film (arXiv:2412.20531), but no crystal in those tests has f electrons among its bands. Those runs had passed the checks that this one failed."}}, "run_times": {"this_property": ["PBEsol single point, 2 runs (22 atoms, spin-polarised): 22 s (4×4×4 k-mesh) and 41 s (7×7×7 k-mesh) on 4 vCPUs (Intel Xeon).", "PBEsol relaxation (22 atoms, 5×5×5 k-mesh, spin-polarised, 6 steps): 13 s on 16 vCPUs (Intel Xeon).", "PBEsol DFPT electron–phonon coupling with its ground state and Boltzmann resistivity (22 atoms, 4×4×4 k-mesh, 2×2×2 q-mesh, 12×12×12 fine k- and q-mesh, spin-polarised): 61 min on 60 vCPUs (Intel Xeon).", "Together these used 61 vCPU-hours."]}}